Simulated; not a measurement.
{"formula": "Ba3SiO5", "space_group": "I4/mcm", "property": "Seebeck coefficient against doping and temperature", "of": {"carriers": "holes"}, "method": {"name": "Boltzmann equation at a constant relaxation time, on HSE06's bands with spin–orbit coupling, as our own script fitted them to its levels and r²SCAN's", "program": "The DFT code and BoltzTraP2 26.3.1", "known_error": "In our only tests with gaps over 1 eV in r²SCAN, on three oxides and TiCoSb, whose gaps reach 2.2 eV, it fell short of all 14 measured coefficients, typically by a third."}, "notes": ["BoltzTraP2 interpolated the bands from 340 k-points that symmetry leaves distinct, and misses further points near the edges by about 1 meV.", "Each mass is that of one parabolic band with as many holes and the same conductivity or Seebeck coefficient.", "While one sign of carrier conducts, the coefficient depends on how the relaxation time changes with energy, and not on its length. The second set of values has scattering in proportion to the density of states, which in doped crystals missed measurements by more, nearly always falling short, and sometimes had the wrong sign.", "Doping only moves the Fermi level in the static crystal's bands, which is crude at 10²¹ per cm³. Phonon drag and polarons are left out, and whether the crystal can be so doped or so heated isn't calculated.", "The remaining notes are on the crystal's structure and ground state.", "The gap in r²SCAN is typically 20 to 30% too narrow, by our tests."], "caution": "Some of these results are doubtful; see the notes after them.", "values": {"net_doping_per_cm3": [1e+18, 1e+19, 1e+20, 1e+21], "seebeck_coefficient_microvolt_per_K": {"300 K": [712, 515, 322, 148], "600 K": [794, 595, 397, 201], "900 K": [826, 628, 430, 231]}, "seebeck_coefficient_with_scattering_by_density_of_states_microvolt_per_K": {"300 K": [607, 411, 230, 117], "600 K": [753, 555, 361, 187], "900 K": [809, 610, 413, 222]}, "seebeck_coefficient_by_axis_microvolt_per_K": {"a": {"300 K": [713, 515, 323, 148], "600 K": [792, 593, 395, 198], "900 K": [819, 621, 422, 223]}, "c": {"300 K": [620, 425, 240, 166], "600 K": [1000, 804, 612, 443], "900 K": [1040, 842, 643, 436]}}, "conductivity_over_relaxation_time_1e18_per_ohm_m_s": {"300 K": [0.018, 0.18, 1.8, 19], "600 K": [0.018, 0.18, 1.8, 18], "900 K": [0.018, 0.18, 1.8, 18]}, "conductivity_over_relaxation_time_by_axis_1e18_per_ohm_m_s": {"a": {"300 K": [0.027, 0.27, 2.7, 28], "600 K": [0.027, 0.27, 2.7, 27], "900 K": [0.026, 0.26, 2.6, 26]}, "c": {"300 K": [0.00043, 0.0043, 0.037, 0.22], "600 K": [0.0006, 0.0061, 0.061, 0.73], "900 K": [0.0017, 0.017, 0.17, 2.1]}}, "fermi_level_below_the_valence_band_top_eV": {"300 K": [-0.13, -0.07, -0.01, 0.07], "600 K": [-0.34, -0.22, -0.1, 0.04], "900 K": [-0.56, -0.38, -0.2, 0.0]}, "conductivity_mass_in_electron_masses": {"300 K": [1.6, 1.6, 1.6, 1.5], "600 K": [1.5, 1.5, 1.5, 1.5], "900 K": [1.6, 1.6, 1.6, 1.6]}, "seebeck_mass_in_electron_masses": {"300 K": [5.4, 5.5, 5.6, 6.0], "600 K": [5.1, 5.1, 5.1, 4.9], "900 K": [4.4, 4.4, 4.4, 4.2]}, "highest_power_factor_over_relaxation_time_1e10_W_per_m_K2_s": {"300 K": 41, "600 K": 75, "900 K": 94}, "doping_at_that_power_factor_per_cm3": {"300 K": 1e+21, "600 K": 1e+21, "900 K": 1e+21}, "seebeck_coefficient_at_that_power_factor_microvolt_per_K": {"300 K": 148, "600 K": 201, "900 K": 231}, "gap_of_these_bands_eV": 4.98}, "structure": {"cell": {"a": 7.299, "c": 11.274}, "sites": [["Ba", "4a", 0, 0, 0.25], ["Ba", "8h", 0.1825, 0.6825, 0], ["Si", "4b", 0, 0.5, 0.25], ["O", "4c", 0, 0, 0], ["O", "16l", 0.1272, 0.6272, 0.3373]], "relaxed_in": "r²SCAN", "starting_structure": "a measured one from the Crystallography Open Database"}, "ground_state": {"method": "r²SCAN", "program": "dft", "energy_above_hull_meV_per_atom": 0, "magnetic_order": "none"}, "notes_on_the_results": {"notes": ["The bands are r²SCAN's, corrected by a fit to HSE06's own levels at 35 k-points. Near the edges the fit misses a point that is left out of it by about 2 meV, on average.", "The bands have a gap of 4.98 eV, against a gap of 3.98 eV in r²SCAN with spin–orbit coupling.", "Within 0.3 eV of their top, the valence bands have maxima at Γ (one valley), at Γ (one valley, 0.05 eV lower), at Γ (one valley, 0.24 eV lower) and at a point near k = (0.49, 0.01, 0) (4 valleys, 0.28 eV lower). Here k is in the reciprocal axes of the conventional cell. Valleys with a barrier of under 15 meV between them count as one.", "The values without an axis are for grains of all orientations side by side. It can conduct under 5% as well along c as it does at best, so the coefficient there is of little use.", "The highest power factor is sought among the dopings of 10¹⁷ to 10²¹ per cm³ that give the coefficient the carriers' own sign, and leave the Fermi level within 0.5 eV of the gap. At 300, 600 and 900 K it is still rising at one of those limits."]}, "run_times": {"this_property": ["r²SCAN+SOC single point with band energies, 7 runs (18 atoms, 32 k-points): from 38 s (bands at 5 k-points) to 3.2 min (bands at 82 k-points) on 16 vCPUs, summing to 14 min.", "Gaussian-process model of a hybrid's correction to the bands, 3 runs: 2 s each on 4 vCPUs (Intel Xeon), summing to 6 s.", "HSE06+SOC single point with band energies, 2 runs (18 atoms, 16 k-points, light settings): 7.7 min (bands at 12 k-points) and 29 min (bands at 18 k-points) on 16 vCPUs (AMD EPYC).", "BoltzTraP2, band interpolation and Boltzmann transport (18 atoms, 14 bands, 340 irreducible k-points): 5 s on 4 vCPUs (Intel Xeon).", "BoltzTraP2, band interpolation and search for valleys (18 atoms, 14 bands, 340 irreducible k-points): 2 s on 4 vCPUs (Intel Xeon).", "Together these used 13 vCPU-hours."]}}